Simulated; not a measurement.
{"reaction": "[Zr(OH)₄(H₂O)₂] + C₄H₆O₄ ⇌ [Zr(C₄H₄O₄)(OH)₂(H₂O)₂] + 2 H₂O", "what": "Exchange of hydroxide, oxide or water for C₄H₆O₄, to give Zr(IV) with 1 × succinate, at a net charge of 0", "ligand": {"name": "succinate", "as_a_neutral_molecule": "C₄H₆O₄", "SMILES_without_its_movable_protons,_and_with_its_donors_numbered": "[O-:1]C(=[O:2])CCC([O-:3])=[O:4]"}, "about": "An equilibrium in water at 25 °C and infinite dilution, of the sort that decides what wet etches, cleans and polishes dissolve and keep in solution. A complex here has one central atom, and is given in its lowest form found, with whatever number of bound waters that has. Ions and ligands are crossed to fill series, so many of these species would really precipitate, polymerise or react further, or form too slowly to be seen, and none of that is considered.", "series": ["Exchange of hydroxide, oxide or water for C₄H₆O₄, to give M(IV) with 1 × succinate, at a net charge of 0", "Exchange of hydroxide, oxide or water for L, with a charge of 0, to give Zr(IV) with 1 × L, at a net charge of 0", "Exchange of hydroxide, oxide or water for C₄H₆O₄, to give Zr(IV) with n × succinate, at a net charge of 0", "Exchange of hydroxide, oxide or water for C₄H₆O₄, to give Zr(IV) with 1 × succinate, at a net charge of q"], "method": {"solvent": "There are two models of the water, both inside a continuum. The fuller one gives each solute 12 explicit outer waters, beyond any that are bound to its centre. The other has no outer waters. The continuum has no hydrogen bonds, and hydrates small or highly charged ions too weakly, so without outer waters a reaction that neutralises charge is often too favourable by many powers of ten.", "structures": "The learned potential OrbMol-v2, with a cheap continuum and corrections from DFT, searched the number of bound waters, the donors, the protons' places, the shape and the conformation. The lowest forms were then relaxed in B3LYP-D4 by PySCF, in C-PCM water with SMD's radii, with def2-SVP on H to F, def2-TZVP on heavier atoms (less the main groups' f functions), and diffuse functions on N, chalcogens and halogens. They were ranked by their free energy in ωB97M-V, the main method, less 8 kJ/mol for each bound water, which is our estimate of its gain from outer waters. The lowest was given outer waters, as were any close second and any likely form with one or two more bound waters, which may last only among outer ones. The lowest of those was then taken, by that method and the potential's vibrations, or by DFT's own where those were in doubt. It's used in every method. The model with no outer waters uses the form from which that cluster was begun, which needn't be its own lowest. Except under its clusters, a species is described below as it is with no outer waters.", "outer_waters": "The learned potential searched about 250 arrangements of the outer waters on that form, and B3LYP-D4 relaxed the whole of the likeliest cluster in which the solute keeps its protons and ligands. Its vibrations are from one-sided differences of DFT's forces, less the potential's estimate of their anharmonic error. A solute X has the chemical potential of X(H₂O)₁₂, less that of (H₂O)₁₂ at a twelfth of the liquid's concentration. One minimum so stands for the liquid's many arrangements. Bound waters may come off as it relaxes, which leaves more than 12 outer ones, and those further ones are subtracted at water's own chemical potential. The solute's conformation isn't searched again among the waters, so it may keep an inner hydrogen bond that they would really open. A free ligand, or an ion with only water's ligands, usually has the mean of two or three independent searches. Any CCSD(T) value with outer waters is ωB97M-V's, plus what CCSD(T) changes in the reaction without them, in which each proton is for this counted as H₃O⁺ less H₂O. There is none if a species has another form among the waters.", "free_energies": "All methods share the terms for nuclear motion: a rigid rotor with B3LYP-D4's unscaled harmonic vibrations, from differences of its forces, with Grimme's free-rotor entropy for modes under about 100 cm⁻¹. Small imaginary wavenumbers, which waters' nearly free turns often give, count as real. The terms include the spin's multiplicity and the symmetry number, which for a complex and its clusters is that of its donors on the nearest ideal polyhedron, halved if it's chiral and its ligand isn't. A linear complex has the whole molecule's, if that is larger. Other forms, conformers and orbital degeneracy aren't counted. Solutes are at 1 mol/L, and water is the pure liquid.", "stand_ins": "So it searched again, with a closed-shell element standing in for the centre, for the outer waters of [Zr(OH)₄(H₂O)₂], and for the outer waters of [Zr(C₄H₄O₄)(OH)₂(H₂O)₂]. DFT relaxed both results with the real element, and the second was taken if it was clearly lower or a new form.", "energies": "Final energies are single points by PySCF, in the def2-TZVPD basis with density fitting, in SMD's continuum of water at 25 °C, with SMD18's radii for Br and I and at least 2 Å for each metal. Elements past Kr have def2's scalar-relativistic core potentials, and there is no other relativity, no spin–orbit coupling and no counterpoise correction. The second continuum is C-PCM, with 1.2 times the van der Waals radii (1.32 Å for H, and at least 2.4 Å for metals) and no surface tensions. The values in a vacuum are on the same structures. There most ions with two or more negative charges don't bind their last electrons, which only the basis holds in. CCSD(T) is a composite estimate of its basis limit in a vacuum, with ωB97M-V's solvation energy added: Hartree–Fock in quadruple zeta, MP2's correlation extrapolated from triple and quadruple zeta (both by PySCF), and Psi4's DLPNO-CCSD(T) less its local MP2 in triple zeta, with its normal cut-offs, but for a tight one on pairs and looser ones on triples. The bases are jun-cc-pV(n+d)Z for H, B to F and Al to Cl, cc-pwCVnZ for the d block, and aug-cc-pwCVnZ less its highest diffuse shell for the heavier p block, with core potentials from Cu on. The d block's outer cores and the heavier p block's d shells are correlated, and other cores are frozen. On 14 small reactions of ours, the local approximation was 0.014 eV (0.6% of their mean size) from canonical CCSD(T) on average, and at most 0.04 eV (3%), and bound every complex a little too weakly. ", "water": "With outer waters, a water molecule's chemical potential is the step from (H₂O)₁₂ to (H₂O)₁₃, by the means of about 16 searches of each. Without them, it's that of one molecule in the continuum, at 55.34 mol/L.", "properties": "Charges, spins and Wiberg's bond orders are of ωB97M-V's orbitals in SMD, in intrinsic atomic orbitals that are built on the free atoms' Hartree–Fock orbitals. The frontier levels are that calculation's too, where the lowest empty one is often a diffuse state, and the dipole is about the centre of mass.", "tests": "Of 464 species that were searched again with twice the starts, 13 came out over 14 kJ/mol lower with outer waters, which is 2.5 powers of ten in a constant, and 13 as much higher. The largest fall was 25 kJ/mol. Of 925 searches of outer waters on ions that had several, 1 ended over 25 kJ/mol above their middle one, or the lower of two. Such a stray is left out, but wouldn't be noticed in a complex with a ligand, which nearly always has only one. In 189 reactions with no outer waters, ωB97M-V/def2-QZVPPD was 2.9 kJ/mol from the main method on average (4.2% of their free energies' mean size). In 189 reactions with no outer waters, ωB97M-V by Psi4 was 0.9 kJ/mol from the main method on average (1.3% of their free energies' mean size).", "runs": "The runs below include those on rival forms, whose warnings needn't apply to the forms that are used."}, "results": [{"model": "with 12 outer waters", "equation": "[Zr(OH)₄(H₂O)₂] + C₄H₆O₄ ⇌ [Zr(C₄H₄O₄)(OH)₂(H₂O)₂] + 2 H₂O", "known_error": "We found too few measured constants of this sort to check it. As a rough guide, this is the check of our binding constants. Against 553 binding constants that were measured, or follow from measured constants, ωB97M-V's values with 12 outer waters were 2.5 powers of ten off on average (50% of their mean size), with a mean error of +1.8.", "scatter": "Independent searches of one solute's outer waters scatter by about 6 kJ/mol, which here is a standard deviation of about 1.3 in the value.", "log₁₀ K of exchange": {"ωB97M-V": 4.3, "PBE0-D3(BJ)": 5.1, "r²SCAN-D4": 2.5, "CCSD(T)": 4.8}, "agreement": "The 4 methods agree in sign, and span 2.6, or 60% of ωB97M-V's value. They share the structures and the model of the water, whose errors aren't in that spread."}, {"model": "with no outer waters", "equation": "[Zr(OH)₄(H₂O)₂] + C₄H₆O₄ ⇌ [Zr(C₄H₄O₄)(OH)₂(H₂O)₂] + 2 H₂O", "known_error": "We found too few measured constants of this sort to check it. As a rough guide, this is the check of our binding constants. Against 553 binding constants that were measured, or follow from measured constants, ωB97M-V's values with no outer waters were 9.3 powers of ten off on average (185% of their mean size), with a mean error of +9.3.", "log₁₀ K of exchange": {"ωB97M-V": 6.8, "PBE0-D3(BJ)": 7.2, "r²SCAN-D4": 6.3, "LC-ωPBE-D3(BJ)": 7.6, "CCSD(T)": 7.3}, "agreement": "The 5 methods agree in sign, and span 1.3, or 19% of ωB97M-V's value. They share the structures and the model of the water, whose errors aren't in that spread.", "in_another_continuum": {"ωB97M-V in C-PCM": 5.6}}], "free_energy's_parts_kJ_per_mol": {"ωB97M-V energy in a vacuum": -13.6, "ωB97M-V SMD solvation": -22.8, "B3LYP-D4 nuclear motion, with spin and symmetry": -2.3, "total with no outer waters": -38.7, "ωB97M-V change to the model with outer waters": 14.3, "total with 12 outer waters": -24.4}, "species": [{"species": "[Zr(OH)₄(H₂O)₂]", "spin": "singlet", "coordination_number": 6, "shape": "distorted octahedral", "opposite_each_other": ["H₂O and OH", "H₂O and OH", "OH and OH"], "bonds_to_the_centre": [{"donor": "OH", "B3LYP-D4_lengths_Å": [2.015, 2.015, 2.033, 2.061], "ωB97M-V_bond_orders": [0.83, 0.83, 0.79, 0.7]}, {"donor": "H₂O", "B3LYP-D4_lengths_Å": [2.362, 2.386], "ωB97M-V_bond_orders": [0.27, 0.25]}], "ωB97M-V_charges_e": {"Zr": 1.71, "H₂O, on average": 0.15, "OH, on average": -0.51}, "most_positive_proton": {"on": "O", "ωB97M-V_charge_e": 0.434, "B3LYP-D4_bond_length_Å": 0.97}, "ωB97M-V_levels_eV": {"highest filled": -10.62, "lowest empty": 0.563}, "ωB97M-V_dipole_D": 12.21, "ωB97M-V_SMD_solvation_energy_kJ_per_mol": -176.8, "CCSD_T1_diagnostic": 0.0161, "B3LYP-D4_zero_point_energy_kJ_per_mol": 250.1, "symmetry_number": 2, "searched": {"relaxations by the learned potential": 264, "constitutions ranked by DFT": 14, "forms that DFT began to relax": 6}, "other_forms": [{"form": "[Zr(OH)₄(H₂O)]", "spin": "singlet", "shape": "trigonal bipyramidal", "donors": {"OH": 4, "H₂O": 1}, "free_energy_above_it_with_no_outer_waters_kJ_per_mol": {"ωB97M-V": 7.4, "PBE0-D3(BJ)": 0.7, "r²SCAN-D4": 7.3, "LC-ωPBE-D3(BJ)": 3.1}}, {"form": "[Zr(OH)₄(H₂O)₃]", "spin": "singlet", "shape": "capped octahedral", "donors": {"H₂O": 3, "OH": 4}, "free_energy_above_it_with_no_outer_waters_kJ_per_mol": {"ωB97M-V": 27.1, "PBE0-D3(BJ)": 32.0, "r²SCAN-D4": 24.3, "LC-ωPBE-D3(BJ)": 34.2}}], "its_clusters_with_outer_waters": [{"hydrogen_bonds_given_to_the_outer_waters": 7, "hydrogen_bonds_taken_from_them": 5, "ωB97M-V_charge_on_them_e": 0.01, "B3LYP-D4_bonds_to_the_centre_Å": {"OH": [2.018, 2.043, 2.054, 2.1], "H₂O": [2.294, 2.315]}, "ωB97M-V_chemical_potential_less_that_with_no_outer_waters_kJ_per_mol": -18.4}, {"hydrogen_bonds_given_to_the_outer_waters": 7, "hydrogen_bonds_taken_from_them": 4, "ωB97M-V_charge_on_them_e": 0.1, "B3LYP-D4_bonds_to_the_centre_Å": {"OH": [2.018, 2.028, 2.04, 2.074], "H₂O": [2.307, 2.366]}, "ωB97M-V_chemical_potential_less_that_with_no_outer_waters_kJ_per_mol": -4.7}, {"hydrogen_bonds_given_to_the_outer_waters": 8, "hydrogen_bonds_taken_from_them": 7, "ωB97M-V_charge_on_them_e": -0.05, "B3LYP-D4_bonds_to_the_centre_Å": {"OH": [2.003, 2.031, 2.077, 2.115], "H₂O": [2.304, 2.339]}, "ωB97M-V_chemical_potential_less_that_with_no_outer_waters_kJ_per_mol": -9.5}]}, {"species": "C₄H₆O₄", "spin": "singlet", "the_ligands'_movable_protons_are_on": {"carboxyl O": 2}, "most_positive_proton": {"on": "O", "ωB97M-V_charge_e": 0.429, "B3LYP-D4_bond_length_Å": 0.976}, "ωB97M-V_most_negative_donor's_charge_e": -0.6, "ωB97M-V_levels_eV": {"highest filled": -10.773, "lowest empty": 0.9}, "ωB97M-V_dipole_D": 3.19, "ωB97M-V_SMD_solvation_energy_kJ_per_mol": -56.7, "CCSD_T1_diagnostic": 0.015, "B3LYP-D4_zero_point_energy_kJ_per_mol": 275.1, "symmetry_number": 2, "searched": {"relaxations by the learned potential": 176, "constitutions ranked by DFT": 1, "forms that DFT began to relax": 4}, "its_clusters_with_outer_waters": [{"hydrogen_bonds_given_to_the_outer_waters": 2, "hydrogen_bonds_taken_from_them": 4, "ωB97M-V_charge_on_them_e": 0.07, "ωB97M-V_chemical_potential_less_that_with_no_outer_waters_kJ_per_mol": -1.2}, {"hydrogen_bonds_given_to_the_outer_waters": 2, "hydrogen_bonds_taken_from_them": 5, "ωB97M-V_charge_on_them_e": 0.02, "ωB97M-V_chemical_potential_less_that_with_no_outer_waters_kJ_per_mol": -5.1}, {"hydrogen_bonds_given_to_the_outer_waters": 2, "hydrogen_bonds_taken_from_them": 3, "ωB97M-V_charge_on_them_e": 0.12, "ωB97M-V_chemical_potential_less_that_with_no_outer_waters_kJ_per_mol": -4.9}]}, {"species": "[Zr(C₄H₄O₄)(OH)₂(H₂O)₂]", "spin": "singlet", "coordination_number": 6, "shape": "distorted octahedral", "opposite_each_other": ["H₂O and OH", "H₂O and carboxyl O of C₄H₄O₄", "OH and carboxyl O of C₄H₄O₄"], "bonds_to_the_centre": [{"donor": "carboxyl O of C₄H₄O₄", "B3LYP-D4_lengths_Å": [2.09, 2.122], "ωB97M-V_bond_orders": [0.59, 0.51]}, {"donor": "OH", "B3LYP-D4_lengths_Å": [1.974, 1.976], "ωB97M-V_bond_orders": [0.94, 0.94]}, {"donor": "H₂O", "B3LYP-D4_lengths_Å": [2.284, 2.352], "ωB97M-V_bond_orders": [0.33, 0.28]}], "ωB97M-V_charges_e": {"Zr": 1.74, "C₄H₄O₄": -1.25, "H₂O, on average": 0.17, "OH, on average": -0.42}, "most_positive_proton": {"on": "O", "ωB97M-V_charge_e": 0.446, "B3LYP-D4_bond_length_Å": 0.972}, "ωB97M-V_levels_eV": {"highest filled": -10.27, "lowest empty": 0.603}, "ωB97M-V_dipole_D": 13.85, "ωB97M-V_SMD_solvation_energy_kJ_per_mol": -194.8, "CCSD_T1_diagnostic": 0.0168, "B3LYP-D4_zero_point_energy_kJ_per_mol": 408.2, "symmetry_number": 0.5, "searched": {"relaxations by the learned potential": 220, "constitutions ranked by DFT": 32, "forms that DFT began to relax": 9}, "other_forms": [{"form": "[Zr(C₄H₅O₄)(OH)₃(H₂O)₂]", "spin": "singlet", "shape": "octahedral", "donors": {"carboxyl O of C₄H₅O₄": 1, "H₂O": 2, "OH": 3}, "the_ligands'_movable_protons_are_on": {"carboxyl O": 1}, "free_energy_above_it_with_no_outer_waters_kJ_per_mol": {"ωB97M-V": 0.6, "PBE0-D3(BJ)": -1.5, "r²SCAN-D4": -6.4, "LC-ωPBE-D3(BJ)": 3.1}}], "B3LYP-D4_harmonic_wavenumbers_cm⁻¹": "16i 42 55 72 78 104 122 130 153 155 165 183 198 212 220 234 259 261 290 299 308 324 350 354 369 382 460 521 559 561 592 601 613 648 667 772 884 896 978 1016 1055 1169 1213 1299 1333 1362 1373 1403 1438 1564 1569 1637 1655 3050 3074 3114 3140 3661 3741 3810 3817 3830 3845", "B3LYP-D4_atoms_Å": "Zr 0.000 0.000 0.000; O 0.036 -1.712 -1.199; C -0.048 -3.014 -1.140; O 0.012 -3.710 -2.157; C -0.209 -3.638 0.239; C 1.087 -3.628 1.067; C 1.627 -2.256 1.429; O 0.758 -1.289 1.506; O 2.833 -2.076 1.632; H -0.534 -4.678 0.109; H -0.998 -3.094 0.778; H 0.894 -4.146 2.023; H 1.887 -4.189 0.564; O 2.324 0.078 -0.357; O 0.489 1.582 1.573; O -0.011 1.372 -1.421; O -1.912 -0.004 0.490; H 2.753 0.916 -0.588; H 2.894 -0.361 0.303; H 1.161 1.376 2.244; H 0.662 2.492 1.278; H 0.637 1.843 -1.962; H -2.401 -0.494 1.167", "forms_compared_with_outer_waters": {"about": "Each is from its own search, and as DFT left it. Their free energies are by ωB97M-V and the learned potential's vibrations, and are unsure by about 10 kJ/mol. ", "forms": [{"form": "[Zr(C₄H₄O₄)(OH)₂(H₂O)₂]", "spin": "singlet", "shape": "octahedral", "donors": {"carboxyl O of C₄H₄O₄": 2, "H₂O": 2, "OH": 2}, "free_energy_kJ_per_mol": 0}, {"form": "[Zr(C₄H₅O₄)(OH)₃(H₂O)₂]", "spin": "singlet", "shape": "octahedral", "donors": {"carboxyl O of C₄H₅O₄": 1, "H₂O": 2, "OH": 3}, "the_ligands'_movable_protons_are_on": {"carboxyl O": 1}, "free_energy_kJ_per_mol": 15}, {"form": "[Zr(C₄H₅O₄)(OH)₃(H₂O)₃]", "spin": "singlet", "shape": "capped octahedral", "donors": {"carboxyl O of C₄H₅O₄": 1, "H₂O": 3, "OH": 3}, "the_ligands'_movable_protons_are_on": {"carboxyl O": 1}, "free_energy_kJ_per_mol": 23}]}, "its_clusters_with_outer_waters": [{"hydrogen_bonds_given_to_the_outer_waters": 6, "hydrogen_bonds_taken_from_them": 7, "ωB97M-V_charge_on_them_e": 0.03, "B3LYP-D4_bonds_to_the_centre_Å": {"carboxyl O of C₄H₄O₄": [2.1, 2.166], "OH": [1.977, 1.988], "H₂O": [2.261, 2.289]}, "ωB97M-V_chemical_potential_less_that_with_no_outer_waters_kJ_per_mol": -18.3}], "the_first_cluster's_B3LYP-D4_atoms_Å": "Zr 0.000 0.000 0.000; O 0.177 -1.568 -1.385; C 0.486 -2.819 -1.507; O 0.975 -3.265 -2.558; C 0.237 -3.739 -0.325; C 1.331 -3.672 0.751; C 1.357 -2.433 1.625; O 0.441 -1.542 1.455; O 2.241 -2.311 2.495; H 0.195 -4.768 -0.707; H -0.739 -3.494 0.116; H 1.216 -4.529 1.435; H 2.334 -3.781 0.308; O 2.289 0.031 0.009; O 0.349 1.362 1.770; O 0.080 1.334 -1.472; O -1.942 0.062 0.363; H 2.794 0.546 -0.684; H 2.700 0.218 0.881; H 1.199 1.159 2.241; H 0.305 2.355 1.616; H 0.604 1.290 -2.305; H -2.507 -0.199 1.126; O 0.034 3.948 1.348; H -0.313 3.989 0.411; H 0.786 4.557 1.396; O -1.096 3.748 -1.070; H -0.640 2.899 -1.305; H -1.951 3.433 -0.689; O -2.424 3.703 2.700; H -1.552 3.951 2.327; H -2.227 2.890 3.213; O -1.978 -2.838 2.566; H -1.207 -2.431 2.132; H -2.608 -2.092 2.646; O 2.668 0.381 2.716; H 3.358 0.670 3.331; H 2.551 -0.593 2.843; O -1.628 1.234 3.764; H -0.884 1.184 3.122; H -1.235 1.089 4.638; O -3.242 2.572 0.256; H -3.034 2.952 1.140; H -2.799 1.694 0.255; O 1.455 -1.512 -4.594; H 1.250 -2.130 -3.845; H 0.740 -1.646 -5.234; O -3.421 -0.459 2.639; H -4.337 -0.151 2.697; H -2.875 0.172 3.170; O 3.613 1.299 -1.910; H 3.741 2.242 -1.721; H 2.952 1.270 -2.646; O 1.614 1.043 -3.741; H 1.536 1.629 -4.509; H 1.537 0.114 -4.090; O 4.183 -4.254 2.823; H 4.689 -3.977 3.601; H 3.493 -3.560 2.712"}], "run_times": ["a search by a learned potential (OrbMol-v2, with a cheap continuum), with single points by B3LYP-D4 in C-PCM water in PySCF, 3 runs (3 to 21 atoms): 18 to 189 s each on 8 vCPUs (AMD EPYC).", "relaxation of the likeliest forms by B3LYP-D4 in C-PCM water, in PySCF (18 atoms): 296 s on 8 vCPUs (Intel Xeon).", "a search by a learned potential (OrbMol-v2, with a cheap continuum), with single points and forces by B3LYP-D4 in C-PCM water in PySCF (21 atoms): 198 s on 8 vCPUs (Intel Xeon).", "relaxation of the likeliest forms by B3LYP-D4 in C-PCM water, in PySCF, 2 runs (3 to 14 atoms): 17 to 159 s each on 4 vCPUs (AMD EPYC).", "vibrations by B3LYP-D4 in C-PCM water, in PySCF, 3 runs (3 to 14 atoms): 5 to 289 s each on 4 vCPUs (AMD EPYC).", "def2-TZVPD single points in PySCF, in four functionals in SMD water, and in ωB97M-V also in C-PCM and a vacuum, 11 runs (3 to 23 atoms): 11 to 1,499 s each on 4 vCPUs (AMD EPYC, Intel Xeon).", "vibrations by B3LYP-D4 in C-PCM water, in PySCF, 4 runs (15 to 26 atoms): 212 to 740 s each on 16 vCPUs (AMD EPYC).", "a search for forms with more bound waters by a learned potential (OrbMol-v2, with a cheap continuum), with single points by B3LYP-D4 in C-PCM water in PySCF, 2 runs (21 to 32 atoms): 81 to 230 s each on 8 vCPUs (AMD EPYC, Intel Xeon).", "a search of outer waters by a learned potential (OrbMol-v2, with a cheap continuum), 9 runs (50 to 65 atoms): 665 to 1,423 s each on 32 vCPUs (AMD EPYC, Intel Xeon).", "relaxation with outer waters by B3LYP-D4 in C-PCM water, in PySCF, 11 runs (50 to 59 atoms): 455 to 1,182 s each on 16 vCPUs (AMD EPYC, Intel Xeon).", "a search of outer waters by a learned potential (OrbMol-v2, with a cheap continuum), with a closed-shell stand-in for the centre, 6 runs (51 to 65 atoms): 748 to 2,236 s each on 32 vCPUs (AMD EPYC, Intel Xeon).", "vibrations with outer waters by B3LYP-D4 in C-PCM water, in PySCF, 15 runs (50 to 59 atoms): 1,097 to 2,795 s each on 32 vCPUs (AMD EPYC, Intel Xeon).", "def2-TZVPD single points in PySCF, in three functionals in SMD water, 6 runs (50 to 51 atoms): 849 to 1,027 s each on 16 vCPUs (AMD EPYC, Intel Xeon).", "a search by a learned potential (OrbMol-v2, with a cheap continuum), with single points and forces by B3LYP-D4 in C-PCM water in PySCF (32 atoms): 1,173 s on 16 vCPUs (AMD EPYC).", "relaxation of the likeliest forms by B3LYP-D4 in C-PCM water, in PySCF (29 atoms): 1,104 s on 16 vCPUs (AMD EPYC).", "def2-TZVPD single points in PySCF, in four functionals in SMD water, and in ωB97M-V also in C-PCM and a vacuum, 2 runs (26 to 29 atoms): 710 to 949 s each on 8 vCPUs (Intel Xeon).", "relaxation with outer waters by B3LYP-D4 in C-PCM water, in PySCF, 4 runs (62 to 65 atoms): 1,028 to 1,609 s each on 32 vCPUs (AMD EPYC, Intel Xeon).", "def2-TZVPD single points in PySCF, in three functionals in SMD water, 3 runs (59 to 65 atoms): 1,173 to 1,803 s each on 32 vCPUs (AMD EPYC, Intel Xeon)."]}